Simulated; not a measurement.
{"formula": "Y2AuZn2", "space_group": "C2/m", "property": "plasma frequency and Fermi velocity", "method": {"name": "r²SCAN", "program": "The DFT code and BoltzTraP2 26.3.1", "known_error": "In our tests on 28 metals, its plasma frequencies missed the measured ones by 13% in the median and were mostly too high, most of all in the magnets Fe and FeSn, at 1.7 and 2.6 times the measured."}, "notes": ["BoltzTraP2 interpolated the bands from 6282 irreducible k-points. The sums over the Fermi surface are at 300 K, without spin–orbit coupling. The plasma frequency is Drude's, unscreened. All electrons are taken to have one mean free path λ, which isn't calculated. Correlations that make electrons heavier are left out."], "values": {"plasma_frequency_eV": 3.32, "rms_fermi_velocity_1e5_m_per_s": 3.38, "resistivity_times_mean_free_path_1e-16_ohm_m2": 16.2, "lowest_plasma_frequency_eV": 2.51, "highest_plasma_frequency_eV": 4.0, "resistivity_times_mean_free_path_along_best_axis_1e-16_ohm_m2": 12.0, "resistivity_times_mean_free_path_along_worst_axis_1e-16_ohm_m2": 25.6}, "structure": {"cell": {"a": 10.292, "b": 4.45, "c": 10.539, "beta": 115.43}, "sites": [["Y", "4i", 0.0229, 0, 0.3383], ["Y", "4i", 0.1942, 0, 0.1115], ["Au", "4i", 0.2714, 0, 0.6644], ["Zn", "4i", 0.364, 0, 0.4389], ["Zn", "4i", 0.4816, 0, 0.1104]], "relaxed_in": "r²SCAN", "starting_structure": "a calculated one from the Alexandria database"}, "ground_state": {"method": "r²SCAN", "program": "dft", "energy_above_hull_meV_per_atom": 83, "magnetic_order": "none"}, "notes_on_the_results": {"notes": ["The plasma frequency is 4.00 eV along b, 3.29 at 9° from [10−1] and 2.51 at 10° from [101], with a root mean square of 3.32. On their own k-mesh, these sums have 0.81 states per eV and atom at the Fermi level.", "The resistivity times λ is 12.0 × 10⁻¹⁶ Ω m² along b, 16.0 at 5° from [10−1] and 25.6 at 7° from [101], with a harmonic mean of 16.2."]}, "run_times": {"this_property": ["r²SCAN single point with band energies, 13 runs (10 atoms, 240 k-points): from 10 s (bands at 128 k-points) to 39 s (bands at 1,570 k-points) on 16 vCPUs (AMD EPYC), summing to 5.3 min.", "BoltzTraP2, band interpolation and Boltzmann transport, 4 runs (10 atoms): from 3 s (7 bands, 263 irreducible k-points) to 18 s (8 bands, 2,008 irreducible k-points) on 4 vCPUs (Intel Xeon), summing to 32 s.", "BoltzTraP2, band interpolation and Boltzmann transport (10 atoms, 8 bands, 6,282 irreducible k-points): 1.9 min on 32 vCPUs (AMD EPYC).", "Together these used 2.4 vCPU-hours."]}}